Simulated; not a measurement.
{"formula": "C20H11F2NO2", "space_group": "P-1", "property": "effective masses", "method": {"name": "r²SCAN+rVV10 without spin–orbit coupling or phonons, as the bare bands' conductivity masses, averaged over each edge's carriers at 300 K", "program": "The DFT code and BoltzTraP2 26.3.1"}, "notes": ["A carrier's mass is the harmonic mean over directions.", "The distance to the next band is the least at one k-point, among the states within 0.1 eV of the edge.", "A density-of-states mass gives the effective density of states at 300 K, and can lie under the conductivity mass where a band isn't parabolic.", "Values are capped at 50 mₑ. A heavier mass is only rough, and the interpolation's noise can make it far too light.", "Coordinates of k are in the reciprocal axes of the conventional cell.", "The remaining notes are on the crystal's structure and ground state.", "In a crystal of molecules, the gap in r²SCAN+rVV10 was typically 35 to 45% narrower than by G₀W₀ in our tests."], "structure": {"cell": {"a": 7.961, "b": 8.352, "c": 11.691, "alpha": 72.29, "beta": 77.31, "gamma": 74.99}, "sites": [["C", "2i", 0.033, 0.0998, 0.1919], ["C", "2i", 0.0622, 0.9675, 0.293], ["C", "2i", 0.0683, 0.4525, 0.7002], ["C", "2i", 0.0689, 0.0512, 0.6029], ["C", "2i", 0.0941, 0.3201, 0.805], ["C", "2i", 0.1273, 0.7757, 0.8098], ["C", "2i", 0.1943, 0.4514, 0.598], ["C", "2i", 0.2255, 0.9354, 0.6008], ["C", "2i", 0.2426, 0.1882, 0.8069], ["C", "2i", 0.259, 0.7932, 0.7027], ["C", "2i", 0.2948, 0.5246, 0.9106], ["C", "2i", 0.3128, 0.3851, 0.0162], ["C", "2i", 0.3446, 0.3225, 0.5973], ["C", "2i", 0.3653, 0.1914, 0.703], ["C", "2i", 0.4149, 0.668, 0.7072], ["C", "2i", 0.403, 0.7407, 0.0795], ["C", "2i", 0.4137, 0.6079, 0.1823], ["C", "2i", 0.4358, 0.5286, 0.8095], ["C", "2i", 0.4354, 0.3141, 0.394], ["C", "2i", 0.4592, 0.2559, 0.0209], ["H", "2i", 0.0464, 0.4436, 0.3036], ["H", "2i", -0.0005, 0.3217, 0.8874], ["H", "2i", 0.0454, 0.1584, 0.5245], ["H", "2i", 0.1309, 0.1166, 0.1109], ["H", "2i", 0.1863, 0.8754, 0.2945], ["H", "2i", 0.2058, 0.3852, 0.0916], ["H", "2i", 0.2645, 0.0842, 0.8877], ["H", "2i", 0.2865, 0.843, 0.0741], ["H", "2i", 0.3235, 0.9513, 0.5199], ["H", "2i", 0.3067, 0.6048, 0.2581], ["H", "2i", 0.4706, 0.151, 0.1026], ["O", "2i", 0.2955, 0.292, 0.3863], ["O", "2i", 0.4764, 0.3264, 0.4979], ["N", "2i", 0.1478, 0.6466, 0.9103], ["F", "2i", 0.1751, 0.5782, 0.4957], ["F", "2i", 0.51, 0.0655, 0.7011]], "relaxed_in": "r²SCAN+rVV10", "starting_structure": "a measured one from the Crystallography Open Database"}, "values": {"electron_mass_mₑ": 20, "electron_masses_by_direction_mₑ": {"at 2° from b": 7.2, "at 21° from c": "over 50", "at 14° from the normal to the bc plane": "over 50"}, "electron_density_of_states_mass_mₑ": 12, "effective_density_of_conduction_states_at_300_K_per_cm3": 1e+21, "conduction_bottom_at": "zone-boundary point k = (0.5, 0, 0)", "distance_to_the_next_conduction_band_eV": 0.09, "hole_mass_mₑ": 9.2, "hole_masses_by_direction_mₑ": {"at 13° from [01−1]": 4.0, "at 20° from a": 20, "at 16° from [1−1−1]": 36}, "hole_density_of_states_mass_mₑ": 6.7, "effective_density_of_valence_states_at_300_K_per_cm3": 4.4e+20, "valence_top_at": "zone-boundary point k = (0.5, 0, 0)", "distance_to_the_next_valence_band_eV": 0.0}, "ground_state": {"method": "r²SCAN+rVV10", "program": "dft", "energy_above_hull_meV_per_atom": 292, "magnetic_order": "none"}, "notes_on_the_results": {"notes": ["Electrons, whose edge lies at the zone-boundary point k = (0.5, 0, 0): 7.24 mₑ at 2° from b, 82 at 21° from c and 330 at 14° from the normal to the bc plane, with a harmonic mean of 19.6. Their density-of-states mass, with all bands and valleys, is 11.8 mₑ. At the edge's own wavevector, the next band lies 0.24 eV higher. Among the states within 0.1 eV of the edge, that vertical distance falls to about 0.09 eV.", "The remaining notes are on the crystal's structure and ground state.", "Its volume ends 7% smaller and its cell's b ends 8% shorter than in the measured structure from which it began. The calculation leaves out thermal and zero-point expansion."], "on_the_method": {"known_error": "We have no test on crystals of molecules or on bands as narrow as its electrons' and holes', whose masses depend strongly on the functional, and whose real carriers often hop as small polarons."}}, "run_times": {"this_property": ["r²SCAN+rVV10 single point with band energies, 6 runs (72 atoms, 18 k-points): from 22 s (bands at 46 k-points) to 86 s (bands at 264 k-points) on 16 vCPUs, summing to 5.1 min.", "BoltzTraP2, band interpolation and Boltzmann transport (72 atoms, 4 bands, 298 irreducible k-points): 4 s on 4 vCPUs (AMD EPYC).", "Together these used 82 vCPU-minutes."]}}